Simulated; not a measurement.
{"material": "amorphous Zn₇₄Al₁₈In₈ oxide", "family": "amorphous oxide semiconductors", "design": {"base": "Zn", "second": "In", "second_percent": 8, "third": "Al", "third_percent": 18, "fourth": null, "fourth_percent": 0}, "nominal_atomic_percent": {"Al": 8.45, "In": 3.76, "O": 53.05, "Zn": 34.74}, "method": "One cell of this glass, which learned potentials quenched from the melt and DFT then relaxed. One cell's values scatter about the glass's. Springs kept the hot anions from pairing. So fast a quench leaves more disorder than a real glass has, and the composition may really crystallise or unmix. VASP then calculated the cells in r²SCAN+rVV10 at one k-point, without spin. A cell counts as relaxed if no force is over 0.15 eV/Å. A learned potential proposes how the ions follow a strain or a field, and directions in which it slides are pinned. That can leave one cell's modulus a fifth too high. The moduli are Voigt's averages, an upper bound. Neighbours are counted within 1.32 times the cation's usual distance to its three nearest anions, and their means are over the cations. The mean bond length averages each kind of bond's median. The formation energy is from the elements' crystals and molecules, whose runs had their own cutoff and k-meshes, with no correction. The electrons' responses are plain r²SCAN's. ε∞ is from our DFT code, by perturbation theory on a 3×3×3 mesh, with the cells as VASP had relaxed them. The ions' part of κ is VASP's, with Born charges from a finite field at one k-point. The spectrum is VASP's, of independent electrons on a 3×3×3 mesh, with the empty bands raised by HSE06's shift. Tauc's line is fitted where α is 30,000 to 200,000 per cm, and no gap is given where it ends well below the cells' lowest transitions. The index is at 633 nm, from our DFT code's ε∞, with that spectrum's dispersion.", "check_against_measurements": {"summary": "Against measurements on dense films and bulk glasses of oxides and oxynitrides, this method's mean error, and its root-mean-square error in a change, were: density 1% low and 5% (45 cases); Young's modulus 18% low and 21% (29 cases); index 1% high and 3% (34 cases); dielectric constant κ 3% low and 37% (76 cases); Tauc gap 13% low and 23% (31 cases, and 1 with no value). Over amorphous materials of all sorts, they were 1% high and 2% for 50 bond lengths, and 1% high and 13% for 53 coordination numbers. No formation energy or thermal conductivity was compared. Those cases had ε∞ from VASP's finite field at one k-point, so the index and κ with our DFT code's ε∞ haven't been compared with measurements.", "properties": {"density": {"bar": "met", "least_change_taken_as_resolved": "12%"}, "Young's modulus": {"bar": "missed, with an error in a change of 21% (23% among films), against a bar of 11% and 64% for predicting no change", "least_change_taken_as_resolved": "26%"}, "refractive index": {"bar": "missed, with an error in a change of 4.1% among films, against a bar of 3.5% and 19% for predicting no change", "least_change_taken_as_resolved": "7%"}, "dielectric constant κ": {"bar": "missed, with an error in a change of 37% (45% among films), against a bar of 15% and 90% for predicting no change", "least_change_taken_as_resolved": "57%"}, "mean bond length": {"bar": "missed, with an error in a change of 2.7% among films, against a bar of 2% and 22% for predicting no change", "least_change_taken_as_resolved": "4%"}, "mean coordination number": {"bar": "missed, with an error in a change of 13% (15% among films), against a bar of 10% and 69% for predicting no change", "least_change_taken_as_resolved": "17%"}}}, "atoms_in_the_cell": {"Al": 9, "In": 3, "O": 53, "Zn": 35}, "density_g_per_cm3": 4.866, "youngs_modulus_gpa": 91.884, "mean_coordination": 4.085, "mean_bond_length_angstrom": 1.942, "formation_energy_ev_per_atom": -1.906, "static_dielectric_constant": 10.515, "refractive_index": 1.949, "bulk_modulus_gpa": 97.605, "shear_modulus_gpa": 34.206, "electronic_dielectric_constant": 3.639, "hse06_gap_between_levels_at_gamma_ev": 2.855, "failures": [], "structure_from_the_learned_potential": {"cubic_cell_side_angstrom": 10.865, "positions_angstrom": {"Al": [[5.255, 7.353, 7.839], [10.171, 3.838, 10.298], [5.174, 1.264, 3.327], [7.689, 0.38, 5.1], [9.931, 6.677, 8.889], [0.996, 4.388, 5.227], [4.231, 6.524, 10.593], [6.681, 7.364, 0.698], [9.195, 4.147, 4.523]], "In": [[5.007, 4.016, 7.89], [4.742, 9.632, 1.141], [2.802, 3.142, 10.144]], "O": [[4.375, 6.034, 4.034], [4.742, 2.496, 9.514], [5.821, 0.256, 2.084], [9.911, 9.126, 6.046], [2.499, 7.25, 10.84], [6.393, 8.698, 8.179], [2.53, 1.93, 1.036], [3.669, 0.68, 4.131], [10.539, 5.323, 4.461], [8.552, 10.745, 3.636], [8.734, 7.017, 7.645], [9.549, 3.584, 1.037], [0.789, 0.813, 6.606], [0.974, 9.926, 0.414], [5.885, 5.831, 7.238], [8.001, 6.581, 1.486], [3.013, 4.123, 8.307], [2.267, 5.488, 5.731], [4.226, 0.33, 7.294], [4.879, 3.353, 5.871], [7.054, 3.609, 8.513], [7.753, 4.225, 3.526], [6.352, 1.453, 4.628], [10.511, 8.46, 2.61], [1.952, 3.142, 4.378], [7.005, 9.759, 5.722], [8.251, 4.043, 6.028], [0.992, 4.299, 10.391], [3.192, 9.048, 2.464], [0.651, 6.759, 8.057], [1.684, 8.258, 4.941], [1.72, 6.502, 2.376], [1.403, 9.322, 8.231], [3.937, 10.286, 10.267], [3.952, 6.895, 8.889], [8.608, 1.147, 6.396], [6.952, 0.672, 9.736], [0.715, 0.061, 3.607], [4.959, 7.462, 1.202], [6.129, 6.47, 10.153], [9.296, 10.237, 8.898], [9.25, 0.632, 1.089], [9.291, 5.194, 9.594], [3.755, 4.918, 0.419], [1.863, 1.424, 9.146], [7.055, 9.095, 0.57], [4.312, 8.156, 6.56], [6.701, 3.909, 0.559], [9.997, 2.645, 4.047], [9.811, 2.493, 9.136], [10.087, 7.753, 10.271], [4.634, 2.927, 2.972], [0.366, 3.802, 6.765]], "Zn": [[2.261, 7.792, 8.997], [9.564, 2.149, 2.284], [8.503, 2.712, 7.503], [1.716, 5.544, 0.743], [7.688, 10.534, 1.898], [4.975, 0.585, 9.148], [2.292, 0.37, 10.778], [5.026, 3.947, 1.452], [5.354, 9.739, 6.622], [7.743, 5.538, 7.054], [8.092, 8.603, 6.799], [0.508, 1.576, 4.867], [10.795, 10.557, 1.876], [3.345, 7.091, 5.369], [2.622, 2.226, 2.854], [0.639, 2.332, 7.933], [3.701, 4.366, 4.622], [7.352, 5.064, 9.818], [0.01, 9.432, 9.663], [8.98, 0.958, 10.025], [9.555, 7.611, 1.208], [2.389, 9.934, 4.005], [0.712, 8.272, 6.651], [2.306, 0.089, 7.729], [3.636, 7.058, 2.685], [6.586, 2.472, 10.191], [8.088, 4.665, 1.72], [4.302, 1.522, 5.82], [1.644, 5.178, 7.641], [6.556, 3.49, 4.834], [1.642, 8.333, 1.366], [9.945, 10.81, 7.107], [10.054, 9.622, 4.205], [0.549, 6.999, 3.827], [7.412, 9.622, 9.511]]}}, "structure_relaxed_by_dft": {"cubic_cell_side_angstrom": 10.831, "positions_angstrom": {"Al": [[5.225, 7.34, 7.808], [10.14, 3.814, 10.253], [5.146, 1.266, 3.31], [7.661, 0.378, 5.072], [9.899, 6.652, 8.859], [0.984, 4.385, 5.202], [4.209, 6.501, 10.559], [6.656, 7.336, 0.696], [9.156, 4.139, 4.516]], "In": [[4.998, 4.012, 7.879], [4.713, 9.599, 1.139], [2.798, 3.124, 10.111]], "O": [[4.403, 6.01, 4.015], [4.732, 2.487, 9.501], [5.791, 0.268, 2.054], [9.881, 9.08, 6.019], [2.489, 7.237, 10.827], [6.363, 8.682, 8.147], [2.533, 1.909, 1.034], [3.65, 0.68, 4.122], [10.487, 5.32, 4.447], [8.536, 10.726, 3.61], [8.706, 7.004, 7.624], [9.536, 3.563, 1.032], [0.805, 0.805, 6.589], [0.96, 9.887, 0.417], [5.856, 5.824, 7.198], [7.975, 6.56, 1.49], [2.999, 4.077, 8.254], [2.245, 5.494, 5.703], [4.22, 0.339, 7.259], [4.864, 3.363, 5.869], [7.03, 3.601, 8.49], [7.722, 4.205, 3.513], [6.321, 1.445, 4.615], [10.496, 8.439, 2.605], [1.945, 3.141, 4.365], [6.983, 9.708, 5.662], [8.214, 4.024, 6.01], [0.992, 4.281, 10.337], [3.179, 9.019, 2.462], [0.653, 6.742, 8.04], [1.687, 8.244, 4.924], [1.718, 6.444, 2.384], [1.4, 9.299, 8.197], [3.928, 10.22, 10.209], [3.924, 6.855, 8.852], [8.578, 1.125, 6.374], [6.94, 0.666, 9.689], [0.718, 0.082, 3.588], [4.938, 7.434, 1.196], [6.1, 6.44, 10.117], [9.262, 10.188, 8.855], [9.214, 0.63, 1.07], [9.265, 5.17, 9.558], [3.733, 4.889, 0.4], [1.852, 1.42, 9.132], [7.037, 9.064, 0.573], [4.287, 8.152, 6.536], [6.679, 3.889, 0.577], [9.965, 2.645, 4.043], [9.783, 2.48, 9.089], [10.047, 7.726, 10.24], [4.609, 2.931, 2.989], [0.352, 3.797, 6.734]], "Zn": [[2.257, 7.79, 8.986], [9.5, 2.136, 2.295], [8.477, 2.697, 7.476], [1.692, 5.524, 0.733], [7.657, 10.494, 1.879], [4.969, 0.581, 9.11], [2.291, 0.341, 10.74], [4.999, 3.948, 1.47], [5.342, 9.729, 6.577], [7.716, 5.515, 7.045], [8.061, 8.582, 6.776], [0.498, 1.575, 4.867], [10.761, 10.555, 1.866], [3.353, 7.071, 5.342], [2.584, 2.204, 2.851], [0.656, 2.334, 7.899], [3.685, 4.353, 4.612], [7.337, 5.038, 9.816], [0.014, 9.397, 9.629], [8.97, 0.949, 9.978], [9.524, 7.599, 1.214], [2.388, 9.913, 4.007], [0.715, 8.23, 6.628], [2.323, 0.089, 7.712], [3.63, 7.022, 2.67], [6.569, 2.45, 10.188], [8.08, 4.653, 1.717], [4.286, 1.544, 5.8], [1.647, 5.171, 7.631], [6.521, 3.482, 4.821], [1.612, 8.303, 1.398], [9.939, 10.764, 7.081], [10.034, 9.6, 4.192], [0.551, 6.975, 3.832], [7.4, 9.579, 9.48]]}}, "run_times": ["r²SCAN response to a field in our DFT code, 4 runs (98 to 100 atoms): 25 to 31 s each on one H100."]}